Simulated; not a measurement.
{"formula": "Cu3CdFe4O12", "space_group": "Im-3", "property": "relaxed structure and formation energy", "method": {"name": "r²SCAN+U (U = 2.5 eV on Fe)", "program": "dft", "known_error": "On oxides and halides with a U in our tests, it missed measured formation enthalpies by 0.03 eV per atom and volumes by 1% on average. Its competing phases and elements may have used any of our builds. Put on one zero, their energies agreed within 0.13 meV per atom in nine of ten, but about one magnetic run in fifty ended in another state."}, "notes": ["A learned potential took the relaxation's first steps, and DFT finished it. No distortion of lower symmetry was looked for, except any that an order of spins or orbitals brings, so the crystal may be unstable against one.", "The hull is built from a list of measured and predicted phases of these elements, in the same method. Most of those were relaxed by a learned potential and then loosely by DFT, which in a few left the potential's cell as it was.", "The energies of the metals with a U, and of O₂, F₂ and Cl₂, each have a shift that is fitted to measured formation enthalpies.", "The states at the Fermi level are averaged over about 0.1 eV.", "The formation energy is relative to fcc Cu, hcp Cd, Fe's fitted energy and O₂'s fitted energy.", "Our list of phases has no other structure of this formula, so none was compared.", "r²SCAN binds monovalent Cu in oxides too weakly against divalent Cu and the metal, by about 0.1 eV for each Cu atom in our test against measurement. So it makes Cu₂O unstable against CuO and Cu, though the real one is stable.", "r²SCAN+U can choose the wrong magnetic order, or give one to a crystal that really has none."], "caution": "Some of these results are doubtful; see the notes after them.", "values": {"formation_energy_eV_per_atom": -1.207, "energy_above_hull_meV_per_atom": 66, "band_gap_eV": 0.0, "states_at_fermi_level_per_eV_per_atom": 0.2, "unenhanced_sommerfeld_coefficient_mJ_per_K2_per_mol_of_atoms": 0.46, "density_g_per_cm3": 6.03, "volume_Å3_per_atom": 9.89, "magnetic_order": "antiferromagnetic", "kind_of_order_is_decided_in_this_method": true, "net_moment_μB_per_formula_unit": 0.0, "dimensions_of_bonding": 3, "is_polar": false, "nearest_neighbours_Å": {"Cu–O": 1.85, "Fe–O": 1.99, "Cd–O": 2.62}, "neighbours": {"Cu": "4 O at 1.85 Å [CuO₄ square, angles 85 to 95°]", "Cd": "12 O at 2.62 Å [CdO₁₂ icosahedron]", "Fe": "6 O at 1.99 Å [FeO₆ octahedron]", "O": "1 Cu at 1.85 Å, 2 Fe at 1.99 Å and 1 Cd at 2.62 Å"}, "shortest_distances_of_other_pairs_Å": {"Cu–Fe": 3.18, "Cd–Fe": 3.18, "Cu–Cu": 3.67, "Cu–Cd": 3.67, "Fe–Fe": 3.67}, "lowest_mixture_of_other_formulas": [{"formula": "Fe2O3", "space_group": "R-3c", "share_of_atoms": 0.5, "formation_energy_eV_per_atom": -1.703, "structure_is_from": "the Materials Project"}, {"formula": "Cu2CdO4", "space_group": "I4_1/a", "share_of_atoms": 0.35, "formation_energy_eV_per_atom": -0.955, "structure_is_from": "the Materials Project"}, {"formula": "Cu3O4", "space_group": "P2_1/c", "share_of_atoms": 0.117, "formation_energy_eV_per_atom": -0.753, "structure_is_by_analogy": true}, {"formula": "O2", "share_of_atoms": 0.033}], "energy_above_that_mixture_meV_per_atom": 66}, "structure": {"cell": {"a": 7.342}, "sites": [["Cu", "6b", 0, 0.5, 0.5], ["Cd", "2a", 0, 0, 0], ["Fe", "8c", 0.25, 0.25, 0.25], ["O", "24g", 0, 0.169, 0.314]], "relaxed_in": "r²SCAN+U (U = 2.5 eV on Fe)", "before_relaxation": {"source": "a calculated one from the Open Quantum Materials Database", "space_group": "Im-3", "cell": {"a": 7.32}, "sites": [["Cu", "6b", 0, 0.5, 0.5], ["Cd", "2a", 0, 0, 0], ["Fe", "8c", 0.25, 0.25, 0.25], ["O", "24g", 0, 0.1705, 0.3136]]}}, "notes_on_the_results": {"notes": ["Through its 4 O, Cu shares edges with 2 Cd, and corners with 8 Fe. Through its 12 O, Cd shares faces with 8 Fe, and edges with 6 Cu. Through its 6 O, Fe shares faces with 2 Cd, and corners with 6 Cu and 6 Fe (Fe–O–Fe 135°).", "In its magnetic order, a distortion strains the crystal by up to 0.7%, which is averaged out in the structure that is given.", "Occupations of the d shells' natural orbitals, out of 1 for each spin, with U = 2.5 eV on Fe: Fe, majority 1.00, 0.99 × 2, 0.98, 0.93 and minority 0.29, 0.27, 0.12, 0.10, 0.09.", "The electrons with a U may settle in several states, and this is the lowest that a search found in this cell.", "Its Fermi level lies about 0.4 eV below a gap of about 0.3 eV, with 1 hole between them for every 20 atoms.", "The crystal comes out as a metal with its U, which suits insulators: a U favours moments, and an order of charges or orbitals that would open a gap can be missed."]}, "run_times": {"relaxation_and_ground_state": ["r²SCAN+U single point, 8 runs (20 atoms): from 11 s (3×3×3 k-mesh, spin-polarised, light settings) to 20 s (6×6×6 k-mesh, spin-polarised, light settings) on 4 vCPUs (AMD EPYC), summing to 2.0 min.", "r²SCAN+U single point, 9 runs (spin-polarised): from 14 s (20 atoms, 6×6×6 k-mesh, light settings) to 57 s (20 atoms, 500 k-points) on 16 vCPUs (AMD EPYC), summing to 5.0 min.", "r²SCAN+U search for the lowest filling of the orbitals, 2 runs (20 atoms, spin-polarised, light settings): 19 s (16 k-points) and 41 s (3×3×3 k-mesh) on 4 vCPUs (AMD EPYC).", "r²SCAN+U relaxation, 2 runs (20 atoms, 6×6×6 k-mesh, spin-polarised, 5 steps): 18 to 40 s each on 16 vCPUs (AMD EPYC).", "r²SCAN+U single point with band energies (20 atoms, 500 k-points, bands at 374 k-points, spin-polarised): 83 s on 16 vCPUs (AMD EPYC).", "Together these used 2.2 vCPU-hours."]}}